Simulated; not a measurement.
{"series": "the reactions of one O vacancy (at O255, a vacancy of O) in a stack of amorphous Al₂O₃ on amorphous InGaZn₄O₇, by the reagent", "what_changes": "the reagent", "about": "These values are gathered from the members' own records, and the series may have further members that aren't given here. A pair of members is compared in the methods that have both. The methods disagree on it if two put it in opposite orders, each by more than any stated margin, and it's otherwise too close to tell if one is within that margin. Signs are counted likewise. A percentage is null where the mean size is within the margin. Agreement between methods doesn't show that they're right.", "quantities": [{"quantity": "the barrier from the start, in eV", "methods_and_checks": ["Plane-wave PAW DFT, with waves that fade out about a cutoff of 510 eV and end at 561, the one k-point (¼, ¼, ¼) and 0.01 eV of Gaussian smearing. A learned potential proposed each route, and r²SCAN and HSE06 each relaxed its ends and its elastic band, unless a member's note says otherwise. The other hybrids are single points on HSE06's path, and the other functionals on r²SCAN's. Each member has its own lowest route, so the partner atoms can differ, as well as what the series changes. A route has a start and an end. Each is this route's own local minimum, with the reactants or the products side by side, and their lowest form can lie well under it. Against 10 measured activation energies of H₂'s reaction with dangling bonds and of the H's loss, with zero-point terms, HSE06 was 0.35 eV off on average (16% of their size). That missed our marks, but beat predicting no change between like cases. The others' mean misses were: HISS 0.36 eV (17%), r²SCAN 0.39 eV (18%). At the Si and Ge of a channel, its barriers counted from H₂ in the gas were on average 0.33 eV too low (21%), and its energies to free an H atom 0.48 eV too high (18%). Some of the measured barriers count from H₂ dissolved in the oxide, which could move that first error by 0.1 eV (6%) either way. Those are all in Si, SiGe, SiC or SiO₂, and no other material's, passivant's or step's energy was checked."], "members": [{"member": "H that leaves", "note": "The step is H in the O vacancy → the vacancy + H on a nearby anion, in a cell of charge +1.", "HSE06": 1.52, "HISS": 1.75, "r²SCAN": 1.47}, {"member": "a proton that strips its H", "note": "The step is H in the O vacancy + H on a nearby anion → the vacancy + H₂, in a cell of charge +2. In HSE06 O101 has left its own site at the end, and lies 0.3 Å from the vacancy's. So the vacancy has moved, and the energies that use the end include that move. In HSE06 and r²SCAN the program warned that an end may lie above its minimum, which would make the barrier from it too low. In HSE06 the path from the end has to climb at least 0.58 eV out of a well past the top, which is more than its barrier. So no rate is given that way. In HSE06 the path passes a well of at least 0.58 eV, so it is more than one step, and only one of its tops was climbed. In HSE06 the path dips at least 0.36 eV under its start on that side of the top, so the barrier from that dip is higher. In r²SCAN the path from the end has to climb at least 0.59 eV out of a well past the top, which is more than its barrier. So no rate is given that way. In r²SCAN the path passes a well of at least 0.59 eV, so it is more than one step, and only one of its tops was climbed. In r²SCAN the path dips at least 0.40 eV under its start on that side of the top, so the barrier from that dip is higher. The two paths differ in whether O87–Al192 changes, so some of the functionals' spread may come from that."}]}, {"quantity": "the reverse barrier, in eV", "methods_and_checks": ["Plane-wave PAW DFT, with waves that fade out about a cutoff of 510 eV and end at 561, the one k-point (¼, ¼, ¼) and 0.01 eV of Gaussian smearing. A learned potential proposed each route, and r²SCAN and HSE06 each relaxed its ends and its elastic band, unless a member's note says otherwise. The other hybrids are single points on HSE06's path, and the other functionals on r²SCAN's. Each member has its own lowest route, so the partner atoms can differ, as well as what the series changes. A route has a start and an end. Each is this route's own local minimum, with the reactants or the products side by side, and their lowest form can lie well under it. Against 10 measured activation energies of H₂'s reaction with dangling bonds and of the H's loss, with zero-point terms, HSE06 was 0.35 eV off on average (16% of their size). That missed our marks, but beat predicting no change between like cases. The others' mean misses were: HISS 0.36 eV (17%), r²SCAN 0.39 eV (18%). At the Si and Ge of a channel, its barriers counted from H₂ in the gas were on average 0.33 eV too low (21%), and its energies to free an H atom 0.48 eV too high (18%). Some of the measured barriers count from H₂ dissolved in the oxide, which could move that first error by 0.1 eV (6%) either way. Those are all in Si, SiGe, SiC or SiO₂, and no other material's, passivant's or step's energy was checked."], "members": [{"member": "H that leaves", "note": "The step is H in the O vacancy → the vacancy + H on a nearby anion, in a cell of charge +1.", "HSE06": 0.99, "HISS": 1.08, "r²SCAN": 0.94}, {"member": "a proton that strips its H", "note": "The step is H in the O vacancy + H on a nearby anion → the vacancy + H₂, in a cell of charge +2. In HSE06 O101 has left its own site at the end, and lies 0.3 Å from the vacancy's. So the vacancy has moved, and the energies that use the end include that move. In HSE06 and r²SCAN the program warned that an end may lie above its minimum, which would make the barrier from it too low. In HSE06 the path from the end has to climb at least 0.58 eV out of a well past the top, which is more than its barrier. So no rate is given that way. In HSE06 the path passes a well of at least 0.58 eV, so it is more than one step, and only one of its tops was climbed. In HSE06 the path dips at least 0.36 eV under its start on that side of the top, so the barrier from that dip is higher. In r²SCAN the path from the end has to climb at least 0.59 eV out of a well past the top, which is more than its barrier. So no rate is given that way. In r²SCAN the path passes a well of at least 0.59 eV, so it is more than one step, and only one of its tops was climbed. In r²SCAN the path dips at least 0.40 eV under its start on that side of the top, so the barrier from that dip is higher. The two paths differ in whether O87–Al192 changes, so some of the functionals' spread may come from that.", "HSE06": 0.19, "HISS": 0.28, "r²SCAN": 0.18}], "agreement": {"margin": 0.05, "all methods": {"on_each_member's_sign": {"agree": 2, "disagree": 0}, "on_each_pair's_order": {"agree": 1, "disagree": 0}}, "HISS against HSE06": {"on_each_member's_sign": {"agree": 2, "disagree": 0}, "on_each_pair's_order": {"agree": 1, "disagree": 0}, "mean_difference": 0.09, "mean_absolute_difference_as_percent_of_the_mean_size": 15.3, "mean_absolute_difference_in_changes_between_members_as_percent_of_their_mean_size": 0.0}, "r²SCAN against HSE06": {"on_each_member's_sign": {"agree": 2, "disagree": 0}, "on_each_pair's_order": {"agree": 1, "disagree": 0}, "mean_difference": -0.03, "mean_absolute_difference_as_percent_of_the_mean_size": 5.1, "mean_absolute_difference_in_changes_between_members_as_percent_of_their_mean_size": 5.0}}}, {"quantity": "the reaction energy, in eV", "methods_and_checks": ["Plane-wave PAW DFT, with waves that fade out about a cutoff of 510 eV and end at 561, the one k-point (¼, ¼, ¼) and 0.01 eV of Gaussian smearing. A learned potential proposed each route, and r²SCAN and HSE06 each relaxed its ends and its elastic band, unless a member's note says otherwise. The other hybrids are single points on HSE06's path, and the other functionals on r²SCAN's. Each member has its own lowest route, so the partner atoms can differ, as well as what the series changes. A route has a start and an end. Each is this route's own local minimum, with the reactants or the products side by side, and their lowest form can lie well under it. Against 10 measured activation energies of H₂'s reaction with dangling bonds and of the H's loss, with zero-point terms, HSE06 was 0.35 eV off on average (16% of their size). That missed our marks, but beat predicting no change between like cases. The others' mean misses were: HISS 0.36 eV (17%), r²SCAN 0.39 eV (18%). At the Si and Ge of a channel, its barriers counted from H₂ in the gas were on average 0.33 eV too low (21%), and its energies to free an H atom 0.48 eV too high (18%). Some of the measured barriers count from H₂ dissolved in the oxide, which could move that first error by 0.1 eV (6%) either way. Those are all in Si, SiGe, SiC or SiO₂, and no other material's, passivant's or step's energy was checked."], "members": [{"member": "H that leaves", "note": "The step is H in the O vacancy → the vacancy + H on a nearby anion, in a cell of charge +1.", "HSE06": 0.53, "HISS": 0.67, "r²SCAN": 0.53}, {"member": "a proton that strips its H", "note": "The step is H in the O vacancy + H on a nearby anion → the vacancy + H₂, in a cell of charge +2. In HSE06 O101 has left its own site at the end, and lies 0.3 Å from the vacancy's. So the vacancy has moved, and the energies that use the end include that move. In HSE06 and r²SCAN the program warned that an end may lie above its minimum, which would make the barrier from it too low. In HSE06 the path from the end has to climb at least 0.58 eV out of a well past the top, which is more than its barrier. So no rate is given that way. In HSE06 the path passes a well of at least 0.58 eV, so it is more than one step, and only one of its tops was climbed. In HSE06 the path dips at least 0.36 eV under its start on that side of the top, so the barrier from that dip is higher. In r²SCAN the path from the end has to climb at least 0.59 eV out of a well past the top, which is more than its barrier. So no rate is given that way. In r²SCAN the path passes a well of at least 0.59 eV, so it is more than one step, and only one of its tops was climbed. In r²SCAN the path dips at least 0.40 eV under its start on that side of the top, so the barrier from that dip is higher. The two paths differ in whether O87–Al192 changes, so some of the functionals' spread may come from that.", "HSE06": 0.26, "HISS": 0.16, "r²SCAN": 0.2}], "agreement": {"margin": 0.05, "all methods": {"on_each_member's_sign": {"agree": 2, "disagree": 0}, "on_each_pair's_order": {"agree": 1, "disagree": 0}}, "HISS against HSE06": {"on_each_member's_sign": {"agree": 2, "disagree": 0}, "on_each_pair's_order": {"agree": 1, "disagree": 0}, "mean_difference": 0.02, "mean_absolute_difference_as_percent_of_the_mean_size": 30.4, "mean_absolute_difference_in_changes_between_members_as_percent_of_their_mean_size": 88.9}, "r²SCAN against HSE06": {"on_each_member's_sign": {"agree": 2, "disagree": 0}, "on_each_pair's_order": {"agree": 1, "disagree": 0}, "mean_difference": -0.03, "mean_absolute_difference_as_percent_of_the_mean_size": 7.6, "mean_absolute_difference_in_changes_between_members_as_percent_of_their_mean_size": 22.2}}}]}